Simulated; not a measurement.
{"formula": "TaNbNi", "space_group": "Ima2", "property": "orbital make-up of the electronic states", "method": {"name": "r²SCAN, with Löwdin's projections of the states", "program": "our DFT code", "known_error": "In our tests on 61 crystals, our DFT code and VASP agreed within 0.05 eV on a centre and 1 point on a share nine times in ten, but another choice of orbitals often changes a share by 10 to 60% of itself, and typically moves a centre by 0.1 eV, or by 0.3 for an early metal's d and 0.7 for a metal's p."}, "notes": ["Our DFT code projects the states on free atoms' orbitals, made orthogonal by Löwdin's method, and our own script averages over energy, so counts and shares are approximate.", "A shell's centre is the mean energy of the middle 80% of its filled states, over all its element's atoms, and its marks are the means around their 10% and 90% points. Its count includes its share of the bonds, so a formally empty shell has one too.", "Energies are from the Fermi level, and states are counted down to −12 eV, or −17 for Ta 5d and Nb 4d. A shell may have gaps between its marks, so its centre is a mean and needn't be a level. Weight in a distant band can pull a mark far out, and the centre too.", "Densities of states are of both spins, and are converged to about 5%, except beside narrow peaks and in dips. Those at the Fermi level are averaged over about 0.1 eV, so beside a steep edge they take in its tail.", "The rest of the states lies in shells that aren't named, such as most elements' outer s, or in no orbital, as between the atoms. Most metals' empty p shells aren't projected on, so their neighbours' counts and shares take in part of that weight.", "These states are calculated without spin–orbit coupling, which would split Ta 5d."], "structure": {"cell": {"a": 4.85, "b": 6.2, "c": 6.193}, "sites": [["Ta", "4b", 0.25, 0.1595, 0], ["Nb", "4b", 0.25, 0.6578, 0.1829], ["Ni", "4a", 0, 0, 0.3408]], "relaxed_in": "r²SCAN", "starting_structure": "a calculated one from the Alexandria database"}, "values": {"filled_shells": {"Ta 5d": {"electrons_per_atom": 4.0, "centre_eV": -2.17, "lower_mark_eV": -4.4, "upper_mark_eV": -0.4}, "Nb 4d": {"electrons_per_atom": 4.3, "centre_eV": -2.16, "lower_mark_eV": -4.5, "upper_mark_eV": -0.4}, "Ni 3d": {"electrons_per_atom": 8.7, "centre_eV": -2.79, "lower_mark_eV": -4.1, "upper_mark_eV": -1.3}}, "states_at_the_fermi_level_per_eV_per_atom": 1.02, "mean_states_per_eV_per_atom_in_ranges_from_the_fermi_level": {"−1.5 to 0 eV": 1.09, "−0.3 to 0 eV": 1.0, "0 to 0.3 eV": 0.89, "0 to 1.5 eV": 0.85}, "shares_at_the_fermi_level_percent": {"Nb 4d": 36, "Ta 5d": 32, "Ni 3d": 16, "the rest": 16}, "states_at_the_fermi_level_per_eV_per_atom_of_its_element": {"Ta 5d": 0.97, "Nb 4d": 1.09, "Ni 3d": 0.5}}, "ground_state": {"method": "r²SCAN", "program": "our DFT code", "energy_above_hull_meV_per_atom": 3, "magnetic_order": "none"}, "notes_on_the_results": {"notes": ["Within 1.5 eV of the Fermi level the density of states, per eV and atom and averaged over about 0.1 eV, is highest (1.36) at −1.05 eV. Within 1.5 eV of the Fermi level it is lowest (0.68) at +1.40 eV."]}, "run_times": {"this_property": ["Our DFT code, r²SCAN single point with density of states (6 atoms, 9×9×9 k-mesh, 17×17×17 k-mesh for the density of states): 37 s on 16 vCPUs (AMD EPYC)."]}}